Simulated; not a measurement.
{"formula": "NbCrGe", "space_group": "P-62m", "property": "dilute substitutional solute", "of": {"solute": "Ru"}, "method": {"name": "r²SCAN supercell, relaxed in a fixed cell and corrected for its strain", "program": "dft", "known_error": "In pure non-magnetic metals, plain r²SCAN missed 22 measured heats of solution by 0.13 eV on average and up to 0.5, 32 changes of volume by 0.6 Å³ and up to 3.8, with transition metals' the worst, and 18 bindings with a vacancy by 0.07 eV and up to 0.2, and all three heats at saturation were 0.3 to 0.7 eV too high; no compound was checked; no magnet was checked in this functional."}, "notes": ["One atom of Ru took the place of one of Cr or Nb or Ge in a ferromagnetic supercell of 54 atoms that repeats every 9.9 Å, and the atoms were relaxed in the fixed cell. Each of four unlike sites was calculated.", "An element's sites are numbered in the order in which the structure lists them.", "The remaining notes are on the crystal's structure and ground state.", "r²SCAN puts the magnetic metals Cr, Fe and Co too low in energy beside many of their compounds, so one that has been made can seem unstable, most of all where that element is among its competing phases.", "r²SCAN can give a metal moments that are too large, or that the real one lacks, and can choose the wrong order.", "r²SCAN's large moments on Cr made several metals' volumes over 5% too large in our tests."], "caution": "The crystal's structure or ground state is in some doubt; see the notes after the results.", "structure": {"cell": {"a": 6.617, "c": 3.686}, "sites": [["Nb", "3f", 0.4159, 0, 0], ["Cr", "3g", 0.7512, 0, 0.5], ["Ge", "1a", 0, 0, 0], ["Ge", "2d", "1/3", "2/3", 0.5]], "relaxed_in": "r²SCAN", "starting_structure": "a calculated one from the Materials Project"}, "values": {"replaces": "Cr", "heat_of_solution_from_its_element_eV": -0.31, "chemical_potential_of_the_replaced_atom_for_that_heat_from_its_element_eV": 0.0, "heat_of_solution_at_saturation_eV": 0.45, "change_of_volume_Å3_per_solute_atom": -0.1}, "ground_state": {"method": "r²SCAN", "program": "dft", "energy_above_hull_meV_per_atom": 13, "magnetic_order": "ferromagnetic"}, "notes_on_the_results": {"notes": ["Its heat of solution on Cr is −0.31 eV, counted from hcp Ru (space group P6_3/mmc), so dissolving it gives off heat. That is for the growth of the host that favours the solute most, with a chemical potential, counted from the element at 0 K, of 0.00 eV for Cr, in equilibrium with elemental Cr. The heat would be 0.34 eV on Nb, 1.83 eV on Ge2 and 1.86 eV on Ge1, in the growth that favours each. At saturation the heat on Cr is 0.45 eV, with chemical potentials, counted from the elements at 0 K, of −0.75 eV for Ru and 0.00 eV for Cr, in equilibrium with elemental Cr, solid NbGe₂ from the Materials Project, solid Nb₄CrGe₃ from our own calculations and solid Ru₂Ge₃ from the Materials Project. That heat depends on how stable solid Nb₄CrGe₃ really is, for which only a predicted structure was used. The higher the heat at saturation, the less dissolves.", "With the Ru on Cr, relaxing moves the nearest atoms: 4 Ge by 0.01 Å inwards on average; 2 Cr by 0.03 Å inwards; 2 Nb by 0.01 Å inwards. The Ru ends 0.09 Å off the site, and as nearest neighbours has 4 Ge at 2.44 to 2.55 Å, 2 Cr at 2.74 Å and 2 Nb at 2.95 Å. By the cell's stress and the host's bulk modulus, each atom of Ru would hardly change the crystal's volume, by −0.1 Å³. The Ru has next to no moment. It changes the crystal's net moment by −2.82 μB.", "On Nb the Ru would change the volume by −2.2 Å³, has a moment of 0.81 μB along the host's, and has 5 Ge at 2.67 Å and 6 Cr at 2.86 to 3.06 Å. On Ge2 it would change the volume by −2.7 Å³, has a moment of 0.33 μB against the host's, and has 3 Cr at 2.49 Å and 6 Nb at 2.72 Å. On Ge1 it would change the volume by −0.5 Å³, has a moment of 0.14 μB against the host's, and has 6 Cr at 2.48 Å and 3 Nb at 2.69 Å.", "No site between the atoms was calculated. Each cell was relaxed again after the Ru had been pushed 0.3 Å off its place, so that no symmetry could hold it. That gained no more than 0.02 eV. A lower form may still have been missed. Zero-point motion and the entropy of vibrations are left out.", "The remaining notes are on the crystal's structure and ground state.", "Learned potentials relaxed some other structures of this formula and put them higher, and DFT didn't calculate them, so one may still be lower."]}, "run_times": {"this_property": ["Choice of a supercell: 2 s on 16 vCPUs (Intel Xeon).", "r²SCAN single point, 15 runs (spin-polarised): from 45 s (54 atoms, 3×3×3 k-mesh) to 6.3 min (54 atoms, 175 k-points) on 16 vCPUs, summing to 31 min.", "r²SCAN relaxation in a fixed cell, 12 runs (54 atoms, 3×3×3 k-mesh, spin-polarised): from 42 s (4 steps) to 3.5 min (6 steps) on 16 vCPUs, summing to 26 min.", "Together these used 15 vCPU-hours.", "Its runs, timed or not, include those on the perfect crystal, but not any shared ones behind its elements' energies and its competing phases."]}}